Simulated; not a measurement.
{"material": "P6/mmm ZrB₂(10-11) on Pm-3m YMg(110)", "family": "joints between two conductors", "design": {"substrate": "YMg", "film": "ZrB2", "fit": 1}, "method": "One abrupt interface between two stoichiometric slabs in vacuum, at 0 K, with the film strained to the substrate. Indices are on the axes of each space group's standard setting. Each crystal was relaxed beforehand in r²SCAN+rVV10 in VASP. The learned potential PET-MAD ranked its faces and endings, and with D3 chose the arrangement, and but for magnetic metals and some other magnets set the film's thinning and inner displacements and each slab's far face, which DFT holds as they are. r²SCAN+rVV10 in our DFT code (PAW, 480 eV, dipole correction) relaxed up to 6 Å on each side of the interface, and the same atoms of each slab alone, for up to three pairs of endings. The values are those of the pair with the highest work of separation less the cost of its two cuts, which is the potential's less what the bare slabs gain in DFT.", "check_against_measurements": {"summary": "The works were compared with published values for 30 pairs. The 6 pairs of solid elements, whose values rest on estimated surface energies, were 0.27 J/m² off (root mean square), but the 24 of a metal on a carbide, nitride or boride, mostly measured as liquid drops and then raised by 28% (the median by which the solid metals' calculated surface energies exceed their liquids' measured surface tensions), were 1.3 J/m² too high on average, and their differences hardly beat predicting none (1.15 against 1.26 J/m²). The work functions of 41 faces, nearly all of elements, were 0.31 eV off, and 0.11 eV too low on average. Works between other compounds, and the distance, are unchecked. About a fifth of the library was added after this comparison: most of its magnets, ordered alloys and semimetals, every crystal of over 24 atoms, and those with Pr, Nd or a noble gas.", "properties": {"work of separation": {"bar": "missed, with an error in a change of 1.18 J/m², against a bar of 0.45 and 1.44 for predicting no change", "least_change_taken_as_resolved": "1.45 J/m²"}, "contact potential": {"bar": "missed, with an error in a change of 0.41 eV, against a bar of 0.30 and 0.82 for predicting no change", "least_change_taken_as_resolved": "0.45 eV"}}}, "warnings": ["Nothing tests how far the two crystals would react in time, or whether this interface could be grown. Other faces, endings or oxygen contents can give very different values."], "substrate": {"formula": "YMg", "space_group": "Pm-3m", "lattice_lengths_A": [3.802, 3.802, 3.802], "face": "(110)", "cells_in_the_ending": 1, "outer_planes_before_relaxing": "YMg, YMg at 2.7 Å", "on_the_relaxed_bare_face": "each element's outermost atom lies at a depth of 0.0 Å for Mg and 0.2 Å for Y", "bare_work_function_eV": 3.72}, "film": {"formula": "ZrB2", "space_group": "P6/mmm", "lattice_lengths_A": [3.165, 3.165, 3.547], "face": "(10-11)", "cells_in_the_ending": 1, "outer_planes_before_relaxing": "B, Zr at 0.4 Å, B at 0.7 Å, B at 2.2 Å", "on_the_relaxed_bare_face": "each element's outermost atom lies at a depth of 0.0 Å for B and 0.2 Å for Zr", "note": "The lattice lengths are the unstrained crystal's, and the bare levels the strained film's.", "bare_work_function_eV": 4.11}, "fit": "6 cells of ZrB₂(10-11) on 4 of YMg(110), with [2-1-1-3] along [1-12], in 81.8 Å² and 148 atoms; the film is strained by −1.9% and −2.1% in the plane and +0.4% along its normal", "values": {"work_of_separation_J_per_m2": 2.73, "shortest_distance_across_A": 2.38, "contact_potential_eV": 0.39}, "standard_errors": {}, "definitions": {"work_of_separation_J_per_m2": "The energy to part the interface into two relaxed slabs, with the film still strained.", "shortest_distance_across_A": "The shortest distance between an atom of the substrate and one of the film.", "contact_potential_eV": "The film's work function less the substrate's, on the bare faces that join."}, "search": ["the learned potential PET-MAD, with D3's dispersion, relaxed 32 placings, and has a work of separation of 2.95 J/m² for this one", "YMg ends, before relaxing and in one cell of its face, in YMg, YMg at 2.7 Å", "ZrB₂ ends, before relaxing and in one cell of its face, in B, Zr at 0.4 Å, B at 0.7 Å, B at 2.2 Å"], "other_endings": [], "bonding": "shortest distance across 2.38 Å (B–Mg, the film's atom first); contacts within 1.17 times their covalent radii and 0.7 Å of both atoms' shortest: B–Mg 6.1 per nm² at 2.38–2.60 Å, B–Y 14.7 per nm² at 2.51–3.03 Å, Zr–Mg 6.1 per nm² at 3.00–3.55 Å, Zr–Y 7.3 per nm² at 3.06–3.25 Å", "structure": {"cell_A": [[7.605, 5.377, 0.0], [-7.605, 5.377, 0.0], [0.0, 0.0, 38.4]], "symbols": "Y Mg Y Mg Y Mg Y Mg Y Mg Y Mg Y Mg Y Mg Y Mg Y Mg Y Mg Y Mg Y Mg Y Mg Y Mg Y Mg Y Mg Y Mg Y Mg Y Mg B Zr B B Zr B B Zr B B Zr B B Zr B B Zr B B Zr B B Zr B B Zr B B Zr B B Zr B B Zr B B Zr B B Zr B B Zr B B Zr B B Zr B B Zr B B Zr B B Zr B B Zr B B Zr B B Zr B B Zr B B Zr B B Zr B B Zr B B Zr B B Zr B B Zr B B Zr B B Zr B B Zr B B Zr B B Zr B B Zr B", "substrate_atoms": 40, "positions_from_the_learned_potential_A": [[-3.8, 5.37, 7.19], [-1.9, 8.06, 7.03], [3.8, 2.69, 9.7], [-1.9, 5.38, 9.78], [-3.8, 5.38, 12.41], [-1.9, 8.07, 12.41], [3.72, 2.76, 14.99], [-2.02, 5.42, 15.04], [-4.11, 5.86, 17.87], [-2.13, 8.09, 17.51], [-0.0, 10.74, 7.19], [1.9, 2.68, 7.03], [-0.0, 2.69, 9.7], [-5.7, 5.38, 9.78], [-0.0, 0.0, 12.41], [1.9, 2.69, 12.41], [0.05, 2.74, 14.97], [-5.75, 5.35, 15.03], [0.21, 9.93, 17.92], [1.57, 3.07, 18.06], [-0.0, 5.37, 7.19], [1.9, 8.06, 7.03], [-0.0, 8.06, 9.7], [1.9, 5.38, 9.78], [-0.0, 5.38, 12.41], [1.9, 8.07, 12.41], [0.02, 7.97, 15.05], [1.9, 5.42, 15.43], [-0.77, 5.29, 17.91], [2.32, 7.65, 18.15], [3.8, 5.37, 7.19], [-1.9, 2.68, 7.03], [3.8, 8.06, 9.7], [5.7, 5.38, 9.78], [3.8, 5.38, 12.41], [-1.9, 2.69, 12.41], [-3.72, 2.69, 15.2], [5.88, 5.33, 15.11], [4.35, 5.4, 17.86], [-1.34, 2.32, 17.65], [0.94, 8.02, 31.37], [-6.86, 5.05, 31.13], [-0.67, 8.43, 30.88], [-1.33, 7.5, 29.33], [1.05, 8.17, 28.94], [-6.72, 5.26, 28.63], [0.26, 9.74, 27.15], [-1.17, 7.72, 26.8], [1.21, 8.41, 26.44], [0.58, 7.51, 24.98], [0.42, 9.98, 24.63], [-1.0, 7.97, 24.27], [-5.43, 4.39, 22.83], [0.74, 7.76, 22.47], [0.58, 10.23, 22.1], [-0.07, 9.33, 20.57], [-5.3, 4.57, 20.39], [0.87, 7.98, 19.99], [6.01, 4.43, 31.37], [-1.79, 1.47, 31.13], [4.4, 4.84, 30.88], [3.74, 3.92, 29.33], [6.12, 4.59, 28.94], [-1.65, 1.67, 28.63], [5.33, 6.16, 27.15], [3.9, 4.14, 26.8], [6.28, 4.82, 26.44], [-1.96, 9.3, 24.98], [5.5, 6.4, 24.62], [4.07, 4.38, 24.27], [-0.37, 0.81, 22.8], [5.81, 4.17, 22.45], [5.66, 6.64, 22.08], [4.99, 5.73, 20.58], [-0.23, 1.03, 20.31], [5.95, 4.39, 19.9], [-2.86, 5.33, 31.37], [-3.06, 7.74, 31.13], [-4.48, 5.74, 30.88], [-5.13, 4.81, 29.33], [-2.75, 5.48, 28.94], [-2.91, 7.95, 28.63], [-3.54, 7.05, 27.15], [-4.97, 5.04, 26.8], [-2.59, 5.72, 26.44], [-3.22, 4.82, 24.98], [-3.38, 7.29, 24.63], [-4.8, 5.28, 24.27], [-1.62, 7.08, 22.81], [-3.04, 5.06, 22.46], [-3.2, 7.52, 22.1], [-3.85, 6.58, 20.6], [-1.48, 7.29, 20.32], [-2.85, 5.26, 19.97], [3.48, 6.22, 31.37], [-4.33, 3.26, 31.13], [1.86, 6.63, 30.88], [1.21, 5.71, 29.33], [3.58, 6.38, 28.94], [-4.18, 3.47, 28.63], [2.79, 7.95, 27.15], [1.36, 5.93, 26.8], [3.75, 6.61, 26.44], [3.11, 5.72, 24.98], [2.96, 8.19, 24.63], [1.54, 6.17, 24.27], [-2.89, 2.6, 22.8], [3.29, 5.96, 22.47], [3.13, 8.42, 22.12], [2.47, 7.52, 20.66], [-2.78, 2.82, 20.25], [3.4, 6.18, 20.03], [2.21, 1.74, 31.37], [2.01, 4.16, 31.13], [0.59, 2.15, 30.88], [-0.06, 1.23, 29.33], [2.32, 1.9, 28.94], [2.16, 4.36, 28.63], [1.53, 3.47, 27.15], [0.1, 1.45, 26.8], [2.48, 2.13, 26.44], [-5.76, 6.61, 24.98], [1.69, 3.71, 24.63], [0.27, 1.7, 24.27], [3.44, 3.49, 22.81], [2.02, 1.47, 22.47], [1.86, 3.93, 22.1], [1.23, 3.02, 20.6], [3.59, 3.65, 20.33], [2.18, 1.64, 19.98], [-0.33, 3.54, 31.37], [-0.52, 5.95, 31.13], [-1.94, 3.94, 30.88], [-2.59, 3.02, 29.33], [-0.22, 3.69, 28.94], [-0.38, 6.16, 28.63], [-1.01, 5.26, 27.15], [-2.44, 3.24, 26.8], [-0.05, 3.93, 26.44], [-0.69, 3.03, 24.98], [-0.84, 5.5, 24.62], [-2.26, 3.49, 24.26], [0.91, 5.28, 22.81], [-0.51, 3.27, 22.44], [-0.66, 5.74, 22.1], [-1.28, 4.84, 20.58], [1.1, 5.48, 20.34], [-0.34, 3.5, 19.89]], "relaxed_positions_A": [[-3.8, 5.37, 7.19], [-1.9, 8.06, 7.03], [3.8, 2.69, 9.7], [-1.9, 5.38, 9.78], [-3.8, 5.38, 12.41], [-1.9, 8.07, 12.41], [3.76, 2.74, 14.98], [-1.98, 5.42, 15.02], [-4.1, 5.84, 17.86], [-2.11, 8.06, 17.5], [-0.0, 10.74, 7.19], [1.9, 2.68, 7.03], [-0.0, 2.69, 9.7], [-5.7, 5.38, 9.78], [0.0, 0.0, 12.41], [1.9, 2.69, 12.41], [0.02, 2.76, 14.95], [-5.76, 5.38, 14.99], [0.23, 9.89, 17.89], [1.56, 3.06, 18.05], [-0.0, 5.37, 7.19], [1.9, 8.06, 7.03], [-0.0, 8.06, 9.7], [1.9, 5.38, 9.78], [0.0, 5.38, 12.41], [1.9, 8.07, 12.41], [0.01, 8.02, 14.97], [1.9, 5.44, 15.33], [-0.68, 5.35, 17.87], [2.36, 7.64, 18.15], [3.8, 5.37, 7.19], [-1.9, 2.68, 7.03], [3.8, 8.06, 9.7], [5.7, 5.38, 9.78], [3.8, 5.38, 12.41], [-1.9, 2.69, 12.41], [-3.76, 2.74, 15.25], [5.85, 5.37, 15.09], [4.38, 5.36, 17.86], [-1.39, 2.38, 17.66], [0.95, 8.02, 31.39], [-6.85, 5.06, 31.15], [-0.66, 8.43, 30.9], [-1.32, 7.51, 29.35], [1.06, 8.18, 28.96], [-6.71, 5.27, 28.65], [0.27, 9.75, 27.17], [-1.16, 7.73, 26.82], [1.22, 8.41, 26.46], [0.59, 7.52, 25.01], [0.42, 9.98, 24.64], [-1.0, 7.96, 24.29], [-5.44, 4.38, 22.84], [0.74, 7.74, 22.46], [0.57, 10.21, 22.1], [-0.07, 9.31, 20.57], [-5.3, 4.55, 20.39], [0.88, 7.97, 19.99], [6.02, 4.44, 31.39], [-1.78, 1.48, 31.15], [4.41, 4.85, 30.9], [3.75, 3.92, 29.35], [6.13, 4.59, 28.96], [-1.64, 1.68, 28.65], [5.34, 6.16, 27.17], [3.91, 4.14, 26.82], [6.29, 4.83, 26.46], [-1.95, 9.31, 25.01], [5.5, 6.39, 24.64], [4.08, 4.38, 24.29], [-0.37, 0.8, 22.81], [5.81, 4.16, 22.44], [5.65, 6.62, 22.08], [4.99, 5.71, 20.58], [-0.23, 1.02, 20.31], [5.96, 4.38, 19.89], [-2.85, 5.33, 31.39], [-3.05, 7.75, 31.15], [-4.47, 5.74, 30.9], [-5.12, 4.82, 29.35], [-2.75, 5.49, 28.96], [-2.9, 7.95, 28.65], [-3.54, 7.06, 27.17], [-4.96, 5.04, 26.82], [-2.58, 5.72, 26.46], [-3.21, 4.83, 25.01], [-3.37, 7.29, 24.64], [-4.8, 5.27, 24.29], [-1.63, 7.07, 22.82], [-3.05, 5.05, 22.46], [-3.21, 7.5, 22.1], [-3.86, 6.58, 20.6], [-1.48, 7.27, 20.32], [-2.86, 5.25, 19.98], [3.49, 6.23, 31.39], [-4.32, 3.27, 31.15], [1.87, 6.64, 30.9], [1.22, 5.72, 29.35], [3.59, 6.39, 28.96], [-4.17, 3.47, 28.65], [2.8, 7.96, 27.17], [1.37, 5.94, 26.82], [3.76, 6.62, 26.46], [3.12, 5.72, 25.01], [2.96, 8.19, 24.65], [1.54, 6.17, 24.29], [-2.89, 2.58, 22.81], [3.28, 5.94, 22.48], [3.12, 8.4, 22.12], [2.47, 7.51, 20.66], [-2.78, 2.81, 20.27], [3.4, 6.17, 20.03], [2.22, 1.75, 31.39], [2.02, 4.16, 31.15], [0.6, 2.16, 30.9], [-0.05, 1.23, 29.35], [2.32, 1.91, 28.96], [2.17, 4.37, 28.65], [1.53, 3.48, 27.17], [0.11, 1.46, 26.82], [2.49, 2.14, 26.46], [-5.75, 6.62, 25.01], [1.69, 3.7, 24.64], [0.27, 1.69, 24.28], [3.44, 3.47, 22.82], [2.01, 1.46, 22.46], [1.86, 3.91, 22.1], [1.22, 3.0, 20.59], [3.58, 3.64, 20.34], [2.17, 1.64, 19.99], [-0.32, 3.54, 31.39], [-0.51, 5.96, 31.15], [-1.93, 3.95, 30.9], [-2.59, 3.03, 29.35], [-0.21, 3.7, 28.96], [-0.37, 6.16, 28.65], [-1.0, 5.27, 27.17], [-2.43, 3.25, 26.82], [-0.04, 3.93, 26.46], [-0.68, 3.03, 25.01], [-0.84, 5.5, 24.64], [-2.26, 3.48, 24.28], [0.91, 5.27, 22.82], [-0.52, 3.26, 22.43], [-0.67, 5.72, 22.1], [-1.28, 4.82, 20.56], [1.09, 5.47, 20.35], [-0.35, 3.49, 19.88]], "largest_force_eV_per_A": 0.019}, "run_times": ["structure search with the learned potential PET-MAD and D3 (148 atoms): 191 s on 16 vCPUs (AMD EPYC).", "r²SCAN+rVV10 relaxation of a slab in our DFT code, 3 runs (40 to 148 atoms): 22 to 178 s each on 16 vCPUs (AMD EPYC, Intel Xeon).", "r²SCAN+rVV10 single point of a slab in our DFT code, 3 runs (40 to 148 atoms): 29 to 310 s each on 16 vCPUs (AMD EPYC)."]}